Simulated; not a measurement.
{"formula": "Ca5VO6", "space_group": "C2/m", "property": "electronic permittivity and Born charges", "method": {"name": "HSE06 perturbation theory, with the ions held, on the structure from r²SCAN+U (U = 1 eV on V), in its magnetic order", "program": "dft", "known_error": "In our tests of HSE06 on 15 magnetic insulators, beside four in which it gave no value or didn't finish, the electronic permittivity was typically 6% from the measured one, and no crystal's mean error was much over 10%, except in two compounds of Eu, whose values were 20 and 51% too high."}, "notes": ["The indices and the reflectance, at normal incidence, hold well below the gap and above the vibrations, and the polarisability is by Clausius and Mossotti's relation. A single permittivity is a mean over directions, and the single index and the reflectance follow from the mean electronic permittivity. The principal indices are listed lowest first, and the birefringence is their spread.", "Tensors have x along a and y in the plane of a and b, and a Born tensor is that of the atom at its site's listed position, with a row for each direction of the field. An element's sites are numbered in the structure's order.", "The structure's stability wasn't tested in HSE06.", "The remaining notes are on the crystal's structure and ground state.", "In our tests on oxides, the gap in r²SCAN with a U missed measured ones by 0.5 eV on average, and was about as often too wide as too narrow.", "r²SCAN+U can choose the wrong magnetic order, or give one to a crystal that really has none."], "caution": "The crystal's structure or ground state is in some doubt; see the notes after the results.", "structure": {"cell": {"a": 5.77, "b": 9.994, "c": 5.762, "beta": 109.48}, "sites": [["Ca", "2a", 0, 0, 0], ["Ca", "4g", 0, 0.3354, 0], ["Ca", "4h", 0, 0.167, 0.5], ["V", "2d", 0, 0.5, 0.5], ["O", "4i", 0.2591, 0, 0.7425], ["O", "8j", 0.2426, 0.339, 0.7448]], "relaxed_in": "r²SCAN+U (U = 1 eV on V)", "starting_structure": "a calculated one from the Alexandria database"}, "values": {"electronic_permittivity": 3.65, "refractive_index": 1.91, "principal_refractive_indices": [1.907, 1.909, 1.912], "birefringence": 0.005, "reflectance_below_the_gap": 0.098, "electronic_polarisability_Å3_per_formula_unit": 17.5, "electronic_permittivity_tensor": [[3.64, 0, 0], [0, 3.65, 0], [0, 0, 3.66]], "born_charges_e": [{"site": "Ca1", "mean": 2.39, "tensor": [[2.47, 0, 0.14], [0, 2.16, 0], [0.13, 0, 2.54]]}, {"site": "Ca2", "mean": 2.39, "tensor": [[2.24, 0, -0.08], [0, 2.39, 0], [-0.06, 0, 2.54]]}, {"site": "Ca3", "mean": 2.36, "tensor": [[2.48, 0, 0.01], [0, 2.48, 0], [0, 0, 2.13]]}, {"site": "V", "mean": 1.56, "tensor": [[1.56, 0, -0.01], [0, 1.54, 0], [0.01, 0, 1.57]]}, {"site": "O1", "mean": -2.23, "tensor": [[-2.34, 0, 0.16], [0, -2.11, 0], [0.15, 0, -2.23]]}, {"site": "O2", "mean": -2.25, "tensor": [[-2.19, 0.1, -0.08], [0.09, -2.3, 0.14], [-0.08, 0.13, -2.25]]}]}, "ground_state": {"method": "r²SCAN+U", "program": "dft", "energy_above_hull_meV_per_atom": 28, "magnetic_order": "antiferromagnetic"}, "notes_on_the_results": {"notes": ["The remaining notes are on the crystal's structure and ground state.", "The lowest calculated mixture of competing phases rests on the fitted energy of V, with which that metal's compounds are usually off by 0.1 eV for each of its atoms, and seldom by over 0.3. Alloys and other metal-rich compounds of V are left out in r²SCAN+U, and one of them might lower the mixture."]}, "run_times": {"this_property": ["HSE06 single point (24 atoms, 18 k-points, spin-polarised): 97 s on 16 vCPUs (Intel Xeon).", "HSE06 DFPT permittivity and Born charges with their ground state (24 atoms, 18 k-points, spin-polarised): 16 min on 32 vCPUs (AMD EPYC).", "Together these used 8.8 vCPU-hours."]}}